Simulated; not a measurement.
{"formula": "Cs2CrSe3", "space_group": "Cmcm", "property": "relaxed structure and formation energy", "method": {"name": "r²SCAN+rVV10", "program": "dft"}, "notes": ["A learned potential took the relaxation's first steps, and DFT finished it. No distortion of lower symmetry was looked for, except any that an order of spins or orbitals brings, so the crystal may be unstable against one.", "The hull is built from a list of measured and predicted phases of these elements, in the same method. Most of those were relaxed by a learned potential and then loosely by DFT, which in a few left the potential's cell as it was.", "In our tests the cohesive energies of 22 transition metals missed by 0.4 eV per atom on average, and a compound carries its elements' errors in proportion.", "The states at the Fermi level are averaged over about 0.1 eV.", "A label such as Se1 counts that element's sites, in the structure's order.", "The formation energy is relative to bcc Cs, antiferromagnetic bcc Cr and trigonal Se.", "Our list of phases has no other structure of this formula, so none was compared.", "Without a U, r²SCAN+rVV10 can turn an insulating sulfide or selenide with moments into a metal, as r²SCAN did GaV₄S₈ in our tests, though most such metals had no gap in HSE06 either.", "r²SCAN+rVV10 can give a metal moments that are too large, or that the real one lacks, and can choose the wrong order."], "values": {"formation_energy_eV_per_atom": -1.082, "energy_above_hull_meV_per_atom": 44, "cohesive_energy_eV_per_atom": 3.32, "band_gap_eV": 0.0, "states_at_fermi_level_per_eV_per_atom": 0.41, "unenhanced_sommerfeld_coefficient_mJ_per_K2_per_mol_of_atoms": 0.98, "density_g_per_cm3": 4.64, "volume_Å3_per_atom": 33.09, "magnetic_order": "ferromagnetic", "kind_of_order_is_decided_in_this_method": true, "net_moment_μB_per_formula_unit": 2.0, "dimensions_of_bonding": 3, "is_polar": false, "nearest_neighbours_Å": {"Cr–Se": 2.33, "Cs–Se": 3.57}, "neighbours": {"Cs": "7 Se at 3.57 to 3.84 Å", "Cr": "5 Se (1 at 2.33 and 4 at 2.45 Å) [CrSe₅ square pyramid]", "Se1": "1 Cr at 2.33 Å and 6 Cs (2 at 3.72 and 4 at 3.84 Å)", "Se2": "2 Cr at 2.45 Å (95° apart) and 4 Cs (2 at 3.57 and 2 at 3.60 Å)"}, "shortest_distances_of_other_pairs_Å": {"Cr–Cr": 3.62, "Cs–Cs": 3.86}, "lowest_mixture_of_other_formulas": [{"formula": "Cs4CrSe4", "space_group": "P4_2/nmc", "share_of_atoms": 0.375, "formation_energy_eV_per_atom": -1.203, "structure_is_from": "Alexandria"}, {"formula": "CsCr3Se5", "space_group": "C2/m", "share_of_atoms": 0.375, "formation_energy_eV_per_atom": -1.013, "structure_is_by_analogy": true}, {"formula": "Cs2Se2", "space_group": "Pbam", "share_of_atoms": 0.25, "formation_energy_eV_per_atom": -1.179, "structure_is_by_analogy": true}], "energy_above_that_mixture_meV_per_atom": 44}, "structure": {"cell": {"a": 12.699, "b": 9.419, "c": 6.639}, "sites": [["Cs", "8g", 0.1521, 0.1628, 0.25], ["Cr", "4c", 0, 0.577, 0.25], ["Se", "4c", 0, 0.8246, 0.25], ["Se", "8e", 0.3702, 0, 0]], "relaxed_in": "r²SCAN+rVV10", "before_relaxation": {"source": "a calculated one from the Open Quantum Materials Database", "space_group": "Cmcm", "cell": {"a": 12.961, "b": 9.529, "c": 6.686}, "sites": [["Cs", "8g", 0.1539, 0.1647, 0.25], ["Cr", "4c", 0, 0.5811, 0.25], ["Se", "4c", 0, 0.826, 0.25], ["Se", "8e", 0.3746, 0, 0]]}}, "notes_on_the_results": {"notes": ["Through its 5 Se, Cr shares edges with 2 Cr. That count leaves out Cs.", "The relaxed crystal is itself among the listed phases, one from OQMD."], "on_the_method": {"known_error": "On compounds with a large volume per atom in our tests, it missed measured formation enthalpies by 0.06 eV per atom and volumes by 1.7% on average. Its competing phases and elements may have used any of our builds. Put on one zero, their energies agreed within 0.13 meV per atom in nine of ten, but about one magnetic run in fifty ended in another state."}}, "run_times": {"relaxation_and_ground_state": ["The learned potential PET-OMat, first guess at the structure, which DFT may not use (12 atoms): 7 s on 4 vCPUs (Intel Xeon).", "r²SCAN+rVV10 single point, 2 runs (12 atoms): 12 s (90 k-points, light settings) and 17 s (24 k-points, spin-polarised) on 4 vCPUs (AMD EPYC).", "r²SCAN+rVV10 single point, 15 runs (spin-polarised): from 10 s (12 atoms, 90 k-points, light settings) to 93 s (48 atoms, 32 k-points, light settings) on 16 vCPUs, summing to 7.6 min.", "r²SCAN+rVV10 relaxation (12 atoms, 90 k-points, spin-polarised, 6 steps): 41 s on 16 vCPUs (Intel Xeon).", "r²SCAN+rVV10 single point with band energies, 2 runs (12 atoms, 256 k-points, spin-polarised): 29 s (bands at 20 k-points) and 72 s (bands at 118 k-points) on 16 vCPUs (Intel Xeon).", "Together these used 2.7 vCPU-hours."]}}